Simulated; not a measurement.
{"formula": "Zn2AsI", "space_group": "I-42d", "property": "band gap", "method": {"name": "HSE06, without phonons or spin–orbit coupling, but for the values that name the coupling", "program": "dft", "known_error": "In our tests on 150 semiconductors to which it gave 1 to 4 eV, HSE06 missed the measured gap by 0.3 eV on average, and was up to about 1 eV too narrow in ionic ones."}, "notes": ["The change that spin–orbit coupling makes to the gap is from HSE06 made self-consistent with it.", "In our tests on 16 gaps under 4 eV, HSE06 with the coupling was 0.2 eV narrower than measured on average, and it can be 1 eV narrower in an ionic crystal."], "values": {"band_gap_eV": 2.3, "gap_type": "direct", "valence_top_at": "Γ", "conduction_bottom_at": "Γ", "least_direct_gap_eV": 2.3, "band_gap_with_spin_orbit_eV": 2.1, "least_direct_gap_with_spin_orbit_eV": 2.1}, "structure": {"cell": {"a": 5.992, "c": 11.924}, "sites": [["Zn", "8d", 0.1769, 0.25, 0.125], ["As", "4a", 0, 0, 0], ["I", "4b", 0, 0, 0.5]], "relaxed_in": "r²SCAN+rVV10", "starting_structure": "a calculated one from the Open Quantum Materials Database"}, "ground_state": {"method": "r²SCAN+rVV10", "program": "dft", "energy_above_hull_meV_per_atom": 3, "band_gap_eV": 1.83, "band_gap_with_spin_orbit_eV": 1.65, "magnetic_order": "none"}, "run_times": {"this_property": ["HSE06 single point with band energies (8 atoms, 75 k-points, bands at 4 k-points): 39 s on 16 vCPUs (AMD EPYC).", "HSE06 single point (8 atoms, 16 k-points): 10 s on 16 vCPUs (Intel Xeon).", "HSE06+SOC single point (8 atoms, 16 k-points): 32 s on 16 vCPUs (AMD EPYC).", "Together these used 22 vCPU-minutes."]}}